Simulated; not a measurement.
{"material": "amorphous SiO₂/largely crystalline HfO₂ with an oxide layer of 75% C and 25% Dy", "family": "dipole layers between amorphous silica and largely crystalline hafnia", "design": {"dopant": "Dy", "codopant": "C", "share": 75}, "added_cations_1e14_per_cm2": {"C": 5.44, "Dy": 1.81}, "method": "Learned potentials made this structure. NEP89 quenched the two films, and PET-MAD relaxed them, and then, with every mass set to 25 u, melted the middle of the stack at 5000 K, held it at 3200 K for 4.5 ps, cooled it to 1400 K in 9 ps and then to 100 K, and relaxed it. r²SCAN in our DFT code at 500 eV (PAW, Γ point, dipole correction) then relaxed it for up to 12 steps, towards 0.12 eV/Å. Atoms tagged 0 stayed where the potentials put them, and those tagged 2 moved as one body. The undoped stacks' and crystalline oxides' values were calculated beforehand in our DFT code, with the same PAW files. A threshold shift is the vacuum step of a blank, which is the same stack with a layer of HfO₂, less this stack's. The learned potential is poor for open 4f shells, so it melted Y in place of Dy, and only the DFT relaxation tells the two apart. There Dy is trivalent, with its 4f electrons held in the core, so their levels are left out of the gap. In trials with C alone, no chain of bonds joined the silica to the hafnia in 12 of 16 cells. The shift of such a cell is that of two separate faces with the oxide between them, and not of a bonded gate stack. About half of the carbon was free CO₂.", "check_against_measurements": "This method missed its check: for six elements, differences between mean shifts were 0.32 V off, where 0.25 was allowed and predicting no change gives 0.44. That supports a large change's direction, and not its size. The other quantities are unchecked. No measured shift was compared for C. Measured with Dy alone, in other stacks: about −0.25 V from a 1 nm cap, of which an unknown share reached the interface (Van Elshocht et al., Journal of Vacuum Science and Technology B 27, 209, 2009).", "limits": "There is no silicon channel, gate metal or fixed charge, and the layer was put at the interface by hand. The potentials have no explicit long-range electrostatics. PET-MAD's energies favour large dipoles more than r²SCAN's do, so it probably exaggerates differences between layers. The slab's free faces can set its gap. The melt's height is fixed by an assumed volume for each oxide, which the added thickness mostly repeats.", "note": "This is one small glass. Its step scatters from glass to glass by 0.6 to 1.2 V, depending on the layer, so only the mean of many is a prediction. A state's shares are as our DFT code divides it among the atoms, and another division would give other shares.", "caution": "Some of these results are doubtful; see the notes after them.", "zero_of_the_shifts": "The blank only adds HfO₂ to HfO₂, which should shift nothing, yet its vacuum step lies 0.26 ± 0.05 V from that of the stack with no layer, for an unknown cause. So the zero of these shifts is unsure by about that much, and those from the blank were mostly more negative than the measured ones.", "r2SCAN": {"vacuum_step_hafnia_less_silica_eV": -0.671, "slab_gap_eV": 4.572, "highest_filled_state_shares": {"O": 0.95, "Si": 0.0, "Hf": 0.05, "C": 0.0, "Dy": 0.0}, "lowest_empty_state_shares": {"O": 0.41, "Si": 0.0, "Hf": 0.58, "C": 0.01, "Dy": 0.0}, "threshold_shift_V": -0.922, "largest_force_left_eV_per_angstrom": 0.758, "dopants": {"C": {"effective_coordination_number": 2.16, "oxygen_bond_angstrom": 1.183, "share_of_its_oxygens_on_Si": 0.0, "share_of_its_oxygens_on_Hf": 0.15}, "Dy": {"effective_coordination_number": 5.0, "oxygen_bond_angstrom": 2.243, "share_of_its_oxygens_on_Si": 0.3, "share_of_its_oxygens_on_Hf": 0.3}}, "Si_O_Si_bridges": 47, "oxygens_on_one_Si": 2, "O_O_bonds": 0}, "structure_from_the_learned_potentials": {"cell_angstrom": [10.5, 10.5, 30.0], "elements": "O O O Si O O Si O O Si Si Si O O Si Si O Si O Si O Si Si Si O O Si O Si O O O Si Si O O Si O O Si O O Si O O O O O O O O O O Si O Si Si O O Si O O O O O O O O Si O O O O O O O Hf Hf Hf Hf Hf Hf O Hf O Hf O O O O Hf O Hf O O O Hf O O Hf O O O O O O Hf Hf O O O O Hf Hf O O O O O O O O O O Hf O O O O O Hf Hf Hf Hf O Hf O Hf O O O O O Hf O O O C Dy O C C O Dy O O O O O O C O O O C O C", "tags": "10010000100000111011110111110010001010000100001011110011000110000111010121122221211111121222112222112211111121212121211121222121221122221212122111111111111111111111111", "positions_angstrom": [[1.53, 10.272, 12.831], [1.394, 6.51, 7.488], [8.62, 4.161, 5.231], [0.463, 6.549, 11.08], [8.257, 10.079, 8.77], [5.277, 7.773, 5.703], [3.845, 8.242, 6.27], [9.301, 0.424, 6.669], [5.068, 8.357, 10.2], [4.896, 7.31, 8.981], [1.675, 0.043, 8.856], [8.517, 4.153, 8.359], [9.757, 8.275, 7.402], [2.667, 0.768, 7.819], [8.424, 9.951, 10.502], [7.041, 2.283, 11.093], [5.694, 2.359, 12.025], [6.628, 7.547, 6.556], [7.822, 8.565, 11.122], [2.733, 0.217, 11.864], [4.046, 2.224, 9.972], [7.414, 7.647, 12.457], [4.367, 3.67, 6.274], [4.649, 8.295, 11.772], [9.862, 9.972, 11.366], [9.896, 5.461, 11.652], [8.385, 4.999, 11.277], [0.61, 7.783, 12.14], [2.022, 5.938, 6.106], [6.277, 7.185, 8.123], [7.67, 0.791, 11.083], [3.202, 4.806, 6.139], [3.911, 0.792, 6.809], [8.727, 9.536, 7.32], [6.542, 2.605, 9.575], [3.847, 7.892, 7.874], [0.221, 9.298, 12.626], [3.892, 2.138, 5.851], [4.679, 3.568, 7.863], [0.535, 7.675, 8.209], [0.061, 2.708, 6.4], [7.795, 0.229, 14.734], [7.195, 4.681, 5.901], [7.486, 8.92, 6.489], [1.434, 8.998, 8.452], [0.747, 5.16, 5.389], [10.331, 9.337, 14.22], [3.81, 9.864, 6.028], [0.001, 7.142, 9.647], [8.037, 3.442, 11.665], [5.893, 8.132, 12.761], [3.146, 1.728, 12.304], [7.202, 4.192, 7.439], [10.064, 4.243, 6.05], [7.374, 6.084, 11.922], [3.434, 5.707, 11.033], [5.148, 2.332, 8.791], [7.341, 6.294, 5.84], [0.371, 0.977, 8.655], [4.178, 2.696, 11.516], [2.229, 0.103, 10.35], [2.702, 7.331, 5.516], [9.688, 4.899, 7.502], [8.979, 2.593, 8.475], [5.714, 4.137, 5.423], [4.278, 5.953, 9.65], [3.858, 4.274, 11.669], [8.259, 5.005, 9.674], [9.943, 1.676, 7.524], [3.733, 6.971, 12.008], [5.21, 1.019, 7.805], [3.947, 9.695, 12.124], [9.886, 0.868, 24.769], [2.615, 0.694, 17.362], [4.609, 4.437, 19.145], [1.137, 3.262, 22.753], [2.889, 4.679, 23.234], [1.136, 2.016, 24.341], [8.142, 7.261, 24.344], [9.647, 5.917, 18.736], [6.388, 4.68, 23.234], [8.224, 3.063, 20.505], [2.907, 4.475, 21.086], [8.123, 8.238, 20.613], [1.134, 10.033, 19.282], [3.08, 0.43, 19.225], [7.858, 6.95, 19.009], [8.148, 8.51, 22.762], [8.129, 4.471, 19.05], [1.138, 5.789, 22.954], [9.889, 9.925, 23.247], [1.14, 8.511, 22.761], [1.071, 3.371, 20.632], [2.747, 6.258, 17.187], [9.892, 8.557, 24.724], [2.888, 8.559, 24.717], [8.138, 2.014, 24.339], [2.886, 3.312, 24.709], [6.371, 7.123, 21.003], [6.33, 5.709, 19.52], [9.887, 3.31, 24.714], [4.637, 0.541, 22.95], [10.02, 7.22, 20.291], [6.41, 9.659, 21.132], [9.797, 9.669, 21.035], [2.79, 7.179, 20.817], [4.622, 8.287, 20.66], [2.96, 5.752, 19.376], [4.64, 5.793, 22.946], [8.034, 1.583, 18.993], [6.385, 3.31, 24.705], [1.058, 4.774, 19.133], [2.886, 9.927, 23.243], [6.391, 0.474, 19.559], [2.893, 6.116, 24.762], [6.409, 4.403, 21.068], [8.14, 0.537, 22.955], [9.814, 4.338, 21.161], [10.193, 2.004, 20.069], [2.682, 2.053, 20.396], [2.887, 0.871, 24.765], [1.603, 7.417, 18.615], [1.136, 0.539, 22.956], [4.635, 3.267, 22.751], [6.387, 9.928, 23.243], [6.449, 1.928, 20.953], [6.389, 6.117, 24.762], [4.798, 1.656, 19.085], [8.143, 3.262, 22.753], [8.14, 5.79, 22.95], [9.674, 0.235, 19.049], [4.623, 3.038, 20.584], [4.636, 2.017, 24.335], [4.641, 7.263, 24.341], [9.888, 6.115, 24.767], [9.889, 4.676, 23.239], [7.993, 9.57, 19.089], [1.14, 7.262, 24.345], [4.715, 9.648, 19.161], [6.39, 8.559, 24.714], [2.941, 9.696, 21.092], [4.639, 8.515, 22.758], [6.385, 0.87, 24.763], [1.155, 8.503, 20.602], [9.959, 10.246, 17.05], [9.217, 1.893, 13.977], [1.837, 5.727, 10.833], [4.773, 0.016, 15.795], [1.364, 10.307, 15.984], [5.995, 5.777, 16.942], [0.176, 3.186, 16.218], [8.504, 1.064, 14.346], [3.891, 3.605, 14.743], [9.059, 8.406, 15.726], [6.094, 2.994, 15.132], [4.683, 6.92, 19.129], [3.909, 10.379, 15.027], [9.675, 6.798, 17.011], [1.849, 8.207, 16.512], [5.144, 7.751, 16.084], [2.064, 7.312, 17.378], [0.906, 2.39, 15.782], [9.955, 3.968, 16.652], [8.198, 7.761, 13.84], [5.53, 6.762, 16.526], [5.664, 0.146, 16.515], [4.994, 3.31, 14.937]]}, "structure_after_r2SCAN": {"cell_angstrom": [10.5, 10.5, 30.0], "elements": "O O O Si O O Si O O Si Si Si O O Si Si O Si O Si O Si Si Si O O Si O Si O O O Si Si O O Si O O Si O O Si O O O O O O O O O O Si O Si Si O O Si O O O O O O O O Si O O O O O O O Hf Hf Hf Hf Hf Hf O Hf O Hf O O O O Hf O Hf O O O Hf O O Hf O O O O O O Hf Hf O O O O Hf Hf O O O O O O O O O O Hf O O O O O Hf Hf Hf Hf O Hf O Hf O O O O O Hf O O O C Dy O C C O Dy O O O O O O C O O O C O C", "tags": "10010000100000111011110111110010001010000100001011110011000110000111010121122221211111121222112222112211111121212121211121222121221122221212122111111111111111111111111", "positions_angstrom": [[1.462, 10.286, 12.761], [1.394, 6.51, 7.488], [8.62, 4.161, 5.231], [0.427, 6.565, 11.076], [8.257, 10.079, 8.77], [5.277, 7.773, 5.703], [3.845, 8.242, 6.27], [9.301, 0.424, 6.669], [5.069, 8.371, 10.187], [4.896, 7.31, 8.981], [1.675, 0.043, 8.856], [8.517, 4.153, 8.359], [9.757, 8.275, 7.402], [2.667, 0.768, 7.819], [8.417, 9.982, 10.426], [7.039, 2.28, 11.1], [5.688, 2.35, 12.03], [6.628, 7.547, 6.556], [7.9, 8.59, 11.097], [2.73, 0.227, 11.853], [4.049, 2.229, 9.973], [7.401, 7.608, 12.34], [4.367, 3.67, 6.274], [4.656, 8.315, 11.762], [9.963, 10.036, 10.975], [9.827, 5.519, 11.669], [8.34, 5.01, 11.249], [0.558, 7.863, 12.051], [2.022, 5.938, 6.106], [6.277, 7.185, 8.123], [7.661, 0.784, 11.08], [3.202, 4.806, 6.139], [3.911, 0.792, 6.809], [8.727, 9.536, 7.32], [6.54, 2.607, 9.579], [3.847, 7.892, 7.874], [0.103, 9.404, 12.344], [3.892, 2.138, 5.851], [4.679, 3.568, 7.863], [0.535, 7.675, 8.209], [0.061, 2.708, 6.4], [7.142, -0.297, 14.57], [7.195, 4.681, 5.901], [7.486, 8.92, 6.489], [1.434, 8.998, 8.452], [0.747, 5.16, 5.389], [9.798, 9.681, 13.692], [3.81, 9.864, 6.028], [-0.008, 7.096, 9.615], [8.034, 3.452, 11.649], [5.928, 8.186, 12.713], [3.128, 1.737, 12.295], [7.202, 4.192, 7.439], [10.064, 4.243, 6.05], [7.233, 6.079, 11.738], [3.421, 5.72, 11.049], [5.148, 2.332, 8.791], [7.341, 6.294, 5.84], [0.371, 0.977, 8.655], [4.175, 2.704, 11.518], [2.261, 0.096, 10.335], [2.702, 7.331, 5.516], [9.688, 4.899, 7.502], [8.979, 2.593, 8.475], [5.714, 4.137, 5.423], [4.239, 5.971, 9.649], [3.859, 4.281, 11.658], [8.274, 5.014, 9.652], [9.943, 1.676, 7.524], [3.762, 6.983, 12.008], [5.21, 1.019, 7.805], [3.931, 9.7, 12.125], [9.27, 1.288, 23.888], [1.899, 1.296, 16.614], [4.016, 4.845, 18.252], [0.521, 3.682, 21.872], [2.274, 5.099, 22.353], [0.521, 2.436, 23.46], [7.527, 7.681, 23.463], [9.074, 6.091, 18.223], [5.773, 5.1, 22.353], [7.583, 3.411, 19.665], [2.331, 4.885, 20.218], [7.527, 8.646, 19.737], [0.535, 10.445, 18.483], [2.448, 0.862, 18.414], [7.338, 7.299, 18.177], [7.532, 8.93, 21.88], [7.445, 4.783, 18.216], [0.523, 6.209, 22.073], [9.274, 10.345, 22.366], [0.525, 8.931, 21.88], [0.502, 3.741, 19.79], [2.031, 6.674, 16.279], [9.277, 8.977, 23.842], [2.272, 8.979, 23.836], [7.522, 2.434, 23.458], [2.271, 3.731, 23.828], [5.764, 7.536, 20.107], [5.737, 6.119, 18.639], [9.272, 3.73, 23.833], [4.022, 0.961, 22.069], [9.442, 7.628, 19.546], [5.784, 10.071, 20.231], [9.167, 10.092, 20.166], [2.221, 7.564, 19.977], [4.019, 8.699, 19.768], [2.388, 6.154, 18.505], [4.024, 6.213, 22.065], [7.424, 1.97, 18.15], [5.77, 3.73, 23.824], [0.533, 5.134, 18.323], [2.271, 10.347, 22.362], [5.767, 0.875, 18.659], [2.277, 6.536, 23.881], [5.768, 4.817, 20.203], [7.525, 0.957, 22.074], [9.2, 4.804, 20.222], [9.562, 2.414, 19.29], [2.076, 2.448, 19.615], [2.272, 1.291, 23.884], [1.12, 7.899, 17.814], [0.52, 0.959, 22.075], [4.02, 3.687, 21.87], [5.772, 10.348, 22.361], [5.829, 2.32, 20.082], [5.774, 6.537, 23.88], [4.162, 2.076, 18.263], [7.528, 3.681, 21.872], [7.525, 6.21, 22.069], [9.072, 0.656, 18.25], [4.027, 3.47, 19.726], [4.021, 2.436, 23.454], [4.026, 7.683, 23.459], [9.273, 6.535, 23.885], [9.274, 5.096, 22.358], [7.403, 9.95, 18.197], [0.524, 7.682, 23.464], [4.07, 10.058, 18.244], [5.775, 8.979, 23.833], [2.352, 10.096, 20.231], [4.024, 8.935, 21.877], [5.77, 1.29, 23.882], [0.576, 8.89, 19.758], [9.45, 10.667, 16.307], [8.222, 1.668, 13.939], [1.813, 5.741, 10.907], [4.338, 0.528, 15.397], [0.821, 10.762, 15.18], [5.505, 6.264, 16.073], [-0.268, 3.27, 14.955], [7.708, 0.683, 14.271], [4.167, 3.749, 14.678], [8.962, 8.476, 15.414], [6.416, 3.542, 15.231], [4.09, 7.336, 18.222], [3.468, 10.656, 14.726], [9.414, 6.732, 16.481], [0.878, 8.521, 15.66], [4.48, 8.201, 15.319], [1.333, 7.688, 16.535], [0.421, 2.569, 14.313], [9.543, 3.93, 15.607], [8.236, 7.518, 13.668], [4.966, 7.238, 15.714], [5.25, 0.902, 16.011], [5.293, 3.654, 14.959]]}, "notes_on_the_results": {"known_limit": "Where our DFT code holds a lanthanide's 4f shell in the core, it uses pslibrary's PAW files with an added f projector. That projector was set by agreement with VASP, so a repeat in VASP isn't wholly independent. "}, "run_times": ["melt and quench of 2 cells with the learned potential PET-MAD, 64 runs (167 atoms): 2,157 to 5,094 s each on 4 vCPUs (AMD EPYC, Intel Xeon).", "r²SCAN relaxation in our DFT code, 122 runs (167 atoms): 182 to 1,385 s each on 16 vCPUs (AMD EPYC, Intel Xeon).", "HSE06 single point in our DFT code, 4 runs (167 atoms): 470 to 719 s each on 16 vCPUs (AMD EPYC).", "r²SCAN relaxation in our DFT code (167 atoms): 643 s on 16 vCPUs (AMD EPYC)."]}